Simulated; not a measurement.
{"formula": "Au12Zn3In", "space_group": "P4/mmm", "property": "relaxed structure and formation energy", "method": {"name": "r²SCAN", "program": "dft", "known_error": "On alloys and other crystals with few anions or none in our tests, it missed measured formation enthalpies by 0.05 eV per atom and volumes by 1.5% on average. Its competing phases and elements may have used any of our builds. Put on one zero, their energies agreed within 0.13 meV per atom in nine of ten, but about one magnetic run in fifty ended in another state."}, "notes": ["A learned potential took the relaxation's first steps, and DFT finished it. No distortion of lower symmetry was looked for, except any that an order of spins or orbitals brings, so the crystal may be unstable against one.", "The values with spin–orbit coupling rest on a further run, with no atom moved. All the others leave it out.", "The hull is built from a list of measured and predicted phases of these elements, in the same method. Most of those were relaxed by a learned potential and then loosely by DFT, which in a few left the potential's cell as it was.", "In our tests the cohesive energies of 22 transition metals missed by 0.4 eV per atom on average, and a compound carries its elements' errors in proportion.", "The states at the Fermi level are averaged over about 0.1 eV.", "A label such as Au1 counts that element's sites, in the structure's order.", "The formation energy is relative to fcc Au, hcp Zn and tetragonal In.", "Our list of phases has no other structure of this formula, so none was compared."], "structure": {"cell": {"a": 4.111, "c": 16.195}, "sites": [["Au", "1a", 0, 0, 0], ["Au", "1b", 0, 0, 0.5], ["Au", "2g", 0, 0, 0.2436], ["Au", "4i", 0, 0.5, 0.1219], ["Au", "4i", 0, 0.5, 0.3665], ["Zn", "1c", 0.5, 0.5, 0], ["Zn", "2h", 0.5, 0.5, 0.2453], ["In", "1d", 0.5, 0.5, 0.5]], "relaxed_in": "r²SCAN", "before_relaxation": {"source": "a calculated one from the Alexandria database", "space_group": "P4/mmm", "cell": {"a": 4.069, "c": 17.103}, "sites": [["Au", "1a", 0, 0, 0], ["Au", "1b", 0, 0, 0.5], ["Au", "2g", 0, 0, 0.2435], ["Au", "4i", 0, 0.5, 0.1219], ["Au", "4i", 0, 0.5, 0.3664], ["Zn", "1c", 0.5, 0.5, 0], ["Zn", "2h", 0.5, 0.5, 0.2448], ["In", "1d", 0.5, 0.5, 0.5]]}}, "values": {"formation_energy_eV_per_atom": -0.119, "energy_above_hull_meV_per_atom": 29, "cohesive_energy_eV_per_atom": 3.11, "band_gap_eV": 0.0, "states_at_fermi_level_per_eV_per_atom": 0.29, "unenhanced_sommerfeld_coefficient_mJ_per_K2_per_mol_of_atoms": 0.68, "density_g_per_cm3": 16.23, "volume_Å3_per_atom": 17.11, "magnetic_order": "none", "formation_energy_with_spin_orbit_eV_per_atom": -0.124, "band_gap_with_spin_orbit_eV": 0.0, "states_at_fermi_level_with_spin_orbit_per_eV_per_atom": 0.3, "dimensions_of_bonding": 3, "is_polar": false, "nearest_neighbours_Å": {"Au–Zn": 2.84, "Au–Au": 2.85, "Au–In": 2.91}, "neighbours": {"Au1 and Au3": "8 Au at 2.85 to 2.86 Å and 4 Zn at 2.91 Å [cuboctahedron]", "Au2": "4 In at 2.91 Å and 8 Au at 2.98 Å [cuboctahedron]", "Au4": "8 Au (4 at 2.85 and 4 at 2.91 Å) and 4 Zn (2 at 2.85 and 2 at 2.87 Å) [cuboctahedron]", "Au5": "2 Zn at 2.84 Å, 8 Au (2 at 2.86, 4 at 2.91 and 2 at 2.98 Å) and 2 In at 2.98 Å [cuboctahedron]", "Zn1 and Zn2": "12 Au at 2.84 to 2.91 Å [cuboctahedron]", "In": "12 Au (4 at 2.91 and 8 at 2.98 Å) [cuboctahedron]"}, "shortest_distances_of_other_pairs_Å": {"Zn–Zn": 3.97}, "lowest_mixture_of_other_formulas": [{"formula": "Au3Zn", "space_group": "Cmce", "share_of_atoms": 0.75, "formation_energy_eV_per_atom": -0.149, "structure_is_from": "the Materials Project"}, {"formula": "Au10In3", "space_group": "P6_3/m", "share_of_atoms": 0.232, "formation_energy_eV_per_atom": -0.131, "structure_is_from": "the Materials Project"}, {"formula": "AuIn", "space_group": "Cmcm", "share_of_atoms": 0.018, "formation_energy_eV_per_atom": -0.28, "structure_is_from": "our own calculations"}], "energy_above_that_mixture_meV_per_atom": 29}, "notes_on_the_results": {"notes": ["The relaxed crystal is itself among the listed phases, one from Alexandria.", "No lower state came from starting with parallel spins."]}, "run_times": {"relaxation_and_ground_state": ["The learned potential PET-MAD, first guess at the structure, which DFT may not use (16 atoms): 9 s on 4 vCPUs (AMD EPYC).", "r²SCAN single point, 4 runs (16 atoms): from 21 s (144 k-points, light settings) to 40 s (144 k-points, spin-polarised, light settings) on 4 vCPUs (Intel Xeon), summing to 2.0 min.", "r²SCAN single point (16 atoms, 768 k-points): 20 s on 16 vCPUs (Intel Xeon).", "r²SCAN relaxation (16 atoms, 243 k-points, 5 steps): 20 s on 16 vCPUs (Intel Xeon).", "r²SCAN single point with band energies (16 atoms, 196 k-points, bands at 103 k-points): 29 s on 16 vCPUs (Intel Xeon).", "r²SCAN single point with density of states (16 atoms, 98 k-points, 784-point k-mesh for the density of states): 24 s on 16 vCPUs (Intel Xeon).", "r²SCAN+SOC single point with density of states (16 atoms, 98 k-points, 784-point k-mesh for the density of states): 85 s on 16 vCPUs (Intel Xeon).", "Together these used 56 vCPU-minutes."]}}